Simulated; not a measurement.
{"formula": "AsTe", "space_group": "P-3m1", "property": "optical response and colour of a metal", "method": {"name": "r²SCAN+rVV10", "program": "dft", "known_error": "In our tests on 21 metals, its reflectance near 633 nm missed the measured one by 4 percentage points in the median, but by 19 to 28 in copper, TiN and AuAl₂, and in an earlier test by 38 in VN."}, "notes": ["The spectrum is that of independent particles, without local fields or spin–orbit coupling. The free electrons' damping isn't calculated, but taken as 0.1 eV. The transitions between bands are smeared by 0.1 eV, and their lifetimes, which would smooth peaks and dips, are left out.", "A reflectance is a flat surface's at normal incidence, and the colour is that of its mirror reflection in daylight. They and ε are means over polarisations. The film is free-standing and has that mean ε, and the sunlight is AM1.5G. The sphere is far smaller than the wavelength, and a value for a range is a mean over photon energy.", "Local fields would change ε most for light polarised perpendicular to its layers."], "caution": "Some of these results are doubtful; see the notes after them.", "values": {"unscreened_plasma_energy_of_free_electrons_eV": null, "polarisation_of_plasmon_and_onset": "none, as they are those of the mean ε", "lowest_plasmon_eV": null, "interband_onset_eV": null, "reflectance_percent": {"450 nm": 81, "550 nm": 79, "633 nm": 76, "650 nm": 76}, "permittivity_at_633_nm": {"ε1": -22, "ε2": 60}, "interband_ε2": {"0.5 eV": 36, "0.75 eV": 52, "1 eV": 68, "1.25 eV": 81, "1.5 eV": 83, "2 eV": 58, "3 eV": 12, "5 eV": 2.7}, "plasmonic_quality_−ε1/ε2_at_633_nm": 0.36, "colour_CIELAB": {"L*": 91, "a*": -1, "b*": -1, "C*": 2}, "sunlight_absorbed_by_an_opaque_piece_percent": 26, "daylight_through_a_10_nm_film_percent": 6, "width_of_hyperbolic_range_eV": 0.0, "absorption_of_a_small_sphere_in_water_um2_per_um3": {"400 to 700 nm": 5.5, "700 to 1350 nm": 1.5}, "mean_interband_ε2_from_800_to_2500_nm": 66}, "structure": {"cell": {"a": 4.015, "c": 22.981}, "sites": [["As", "2c", 0, 0, 0.1373], ["As", "2d", "1/3", "2/3", 0.2993], ["As", "2d", "1/3", "2/3", 0.5265], ["Te", "2c", 0, 0, 0.369], ["Te", "2d", "1/3", "2/3", 0.0676], ["Te", "2d", "1/3", "2/3", 0.7819]], "relaxed_in": "r²SCAN+rVV10", "starting_structure": "a guess, made by putting other elements into another crystal's structure, and relaxing or resizing it with learned potentials"}, "ground_state": {"method": "r²SCAN+rVV10", "program": "dft", "energy_above_hull_meV_per_atom": 37, "magnetic_order": "none"}, "notes_on_the_results": {"notes": ["In this method it is a semimetal, whose few free carriers depend on how the Fermi level is smeared. Their plasma energy comes out about 0.9 eV (1.0 across c and 0.6 along c), which is too rough to count as a value, and the plasmon gets none either.", "Up to 8 eV, the mean ε₂ of the transitions between bands has a local peak of 83 at 1.4 eV. It is already over 1 at 0.3 eV, the lowest energy that is looked at, so no onset is given.", "At 633 nm, depending on the polarisation, it reflects 78% across c and 73% along c, a contrast of 5 points.", "The absorption of a small sphere of it in water has no strong, clear peak between 0.5 and 5 eV, but rises to 170 μm² per μm³ by 5 eV. The sphere's plasmon needs ε₁ near −3.5 and a small ε₂.", "From 6.59 eV to 7.66 eV, ε₁ is negative for one polarisation and positive for another, and that is the widest of several such stretches. But to count as hyperbolic it has to be larger in size than ε₂ in both, and no such range is 0.05 eV wide. Within that stretch it comes nearest at 7.28 eV, where ε is −0.82 + 3.7i across c and 0.65 + 3.7i along c."]}, "run_times": {"this_property": ["r²SCAN+rVV10 single point with independent-particle optics (12 atoms, 242 k-points, 88 empty bands): 52 min on 16 vCPUs (AMD EPYC)."]}}